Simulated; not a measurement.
{"material": "CaHf₀.₇₅Ge₀.₂₅O₃/Sr₀.₅Pb₀.₅TiO₃ on GdScO₃(001)", "family": "junctions of perovskite oxides", "design": {"substrate": "GdScO3", "face": "001", "first": "CaHf0.75Ge0.25O3", "second": "Sr0.5Pb0.5TiO3"}, "junction": "CaHf₀.₇₅Ge₀.₂₅O₃/Sr₀.₅Pb₀.₅TiO₃ on GdScO₃(001)", "structure": "perovskite", "substrate": "GdScO₃", "face": "(001)", "method": {"program": "dft", "version": "0.2.0 for most permittivities and relaxations of superlattices", "settings": "PAW at 520 eV. Each layer is relaxed in r²SCAN as a strained bulk crystal. Its band edges are those of a dielectric-dependent hybrid, which is PBE0 with its share of exact exchange set once to the inverse of the layer's electronic permittivity in r²SCAN. r²SCAN adds the shifts from a finer k-mesh and from spin–orbit coupling. The potentials at the atoms of an r²SCAN superlattice line up the two layers, whose middles are held while the interfaces relax, and the barriers are the mean of its two interfaces'."}, "check_against_measurements": {"summary": "The barrier for holes was compared with five measured junctions (Schafranek et al., 2011; Treske et al., 2015; Baniecki et al., 2017; Kim et al., 2019; Hoffmann et al., 2026), which are too few for a verdict. Two of the five are photoemission values that their authors think 0.3 and 0.4 eV too small, and two more junctions were left out since laboratories disagree. Its mean error was 0.58 eV in a value, more than the measured values' mean size of 0.34 eV, and 0.43 eV in a change between two junctions, which beats predicting no change (0.73 eV) only through one of the five. Two barriers calculated as 1.1 eV were measured as 0.16 and 0.30 eV, and one calculated as −0.54 eV as 0.15 eV. HSE06, which hadn't been chosen beforehand, did better on the same five, with 0.37 eV in a value and 0.16 eV in a change. The barrier for electrons did worse than predicting no change, with a mean error of 1.2 eV on six junctions, whose values were derived from valence offsets and gaps, or from tunnelling fits that their authors call underestimates (Kim et al., 2017 and 2019; Cho et al., 2021). Alloys and the gaps are unchecked.", "properties": {"barrier for holes": {"bar": "missed, with too few cases, an error in a change of 0.43 eV, against a bar of 0.35 and 0.73 for predicting no change, and an error in a value of 0.58 eV, against a bar of 0.17", "least_change_taken_as_resolved": "0.75 eV"}}, "failed": {"barrier for electrons": "an error in a change of 0.83 eV, against a bar of 0.13 and 0.27 for predicting no change"}}, "warnings": "An alloy is one small ordered cell, the interfaces are undoped, and the atoms don't vibrate. Whether a layer could be grown, or would relax its strain, separate or take another structure, is untested. Each bulk layer keeps a centre of inversion, so a ferroelectric is calculated unpolarised. The superlattice's free planes can polarise. In five junctions with a titanate, barring their moves in the plane changed the r²SCAN line-up by up to 0.05 eV. Relaxed in the DFT code's r²SCAN, eleven alloys' lattice constants lay from 0.1% below to 0.8% above the interpolated ones, so an alloy's strains can be out by that much. Two B cations in equal amounts are in rock-salt order, whose gap may be far from a random alloy's. The layers share an AO plane at one interface and a BO₂ plane at the other, and the barriers are the mean of the two. Those planes leave no charge even where the cations' valences differ, so any electron gas is left out.", "definitions": "The barrier for electrons is the second layer's conduction edge less the first's, and that for holes is the first's valence edge less the second's. Of the four methods, the last is the result, and the only one that the check against measurements speaks of. The substrate only sets the lattice in the plane. Strain is positive under tension, against a lattice that in an alloy is interpolated linearly between calculated ones.", "barriers_from_the_first_layer_into_the_second_eV": {"r²SCAN": {"electrons": -2.116, "holes": -0.694}, "HSE06": {"electrons": -2.067, "holes": -1.026}, "dielectric-dependent hybrid": {"electrons": -2.374, "holes": -1.438}, "that hybrid with spin–orbit coupling": {"electrons": -2.389, "holes": -1.43}}, "calculated_alignment": "straddling (type I)", "layers": [{"material": "CaHf₀.₇₅Ge₀.₂₅O₃", "is_an_ordered_model_of_an_alloy": true, "strains_along_the_cell_vectors_in_the_plane_percent": [0.96, 0.96], "principal_strains_in_the_plane_percent": [0.96, 0.96], "strain_along_the_growth_percent": -0.31, "mean_bonds_A": {"Hf–O": 2.077, "Ge–O": 1.942}, "mean_B_O_B_angles_degrees": {"in the plane": 150.4, "across the plane": 148.8}, "electronic_permittivity_r2scan": 4.08, "share_of_exact_exchange": 0.245, "orbitals_of_the_edges_r2scan": {"valence": {"O 2p": 0.983, "Hf 5p": 0.007, "Hf 4f": 0.008}, "conduction": {"O 2s": 0.111, "O 2p": 0.153, "Hf 6s": 0.016, "Hf 5d": 0.417, "Ge 4s": 0.301}}, "gap_eV": {"r²SCAN": 4.654, "HSE06": 5.756, "dielectric-dependent hybrid": 6.443, "that hybrid with spin–orbit coupling": 6.42}, "structure_before_relaxing_A": {"symbols": ["O", "O", "O", "O", "O", "O", "O", "O", "O", "O", "O", "O", "Hf", "Hf", "Hf", "Ge", "Ca", "Ca", "Ca", "Ca"], "cell": [[5.601, 0.0, 0.0], [0.0, 5.601, 0.0], [0.0, 0.0, 7.802364]], "positions": [[1.260225, 1.540275, -0.195036], [4.060725, 1.260225, 0.195036], [1.540275, 4.340775, -0.195036], [4.340775, 4.060725, 0.195036], [0.280084, 0.0, 1.950591], [2.520416, 2.8005, 1.950591], [1.260225, 1.540275, 4.096217], [4.060725, 1.260225, 3.706146], [1.540275, 4.340775, 4.096217], [4.340775, 4.060725, 3.706146], [-0.280084, 0.0, 5.851773], [3.080584, 2.8005, 5.851773], [0.0, 0.0, 0.0], [2.8005, 2.8005, 0.0], [0.0, 0.0, 3.901182], [2.8005, 2.8005, 3.901182], [2.8005, 0.0, 1.950591], [0.0, 2.8005, 1.950591], [2.8005, 0.0, 5.851773], [0.0, 2.8005, 5.851773]]}, "structure_after_relaxing_A": {"symbols": ["O", "O", "O", "O", "O", "O", "O", "O", "O", "O", "O", "O", "Hf", "Hf", "Hf", "Ge", "Ca", "Ca", "Ca", "Ca"], "cell": [[5.601, 0.0, 0.0], [0.0, 5.601, 0.0], [0.009912, 0.076215, 7.822529]], "positions": [[1.093583, 1.794499, 7.421385], [3.880645, 1.087686, 0.37896], [1.730267, 4.589529, 7.443569], [4.517329, 3.882716, 0.401143], [0.545824, 0.210376, 1.964149], [2.308949, 2.96864, 2.060323], [1.272252, 1.685125, 4.276559], [3.950004, 1.296845, 3.559254], [1.660909, 4.38037, 4.263275], [4.33866, 3.99209, 3.54597], [5.065089, -0.134161, 5.85838], [3.301964, 2.708575, 5.762206], [0.0, 0.0, -0.0], [2.8005, 2.8005, -0.0], [0.004956, 0.038107, 3.911264], [2.805456, 2.838607, 3.911264], [2.839653, -0.234632, 2.03134], [-0.044865, 2.603502, 2.024782], [2.771259, 0.310847, 5.791189], [0.054777, 3.073713, 5.797747]]}}, {"material": "Sr₀.₅Pb₀.₅TiO₃", "is_an_ordered_model_of_an_alloy": true, "strains_along_the_cell_vectors_in_the_plane_percent": [1.03, 1.03], "principal_strains_in_the_plane_percent": [1.03, 1.03], "strain_along_the_growth_percent": -0.75, "mean_bonds_A": {"Ti–O": 1.972}, "mean_B_O_B_angles_degrees": {"in the plane": 174.3, "across the plane": 172.1}, "electronic_permittivity_r2scan": 6.55, "share_of_exact_exchange": 0.153, "orbitals_of_the_edges_r2scan": {"valence": {"O 2p": 0.744, "Pb 6s": 0.254}, "conduction": {"O 2p": 0.005, "Ti 3d": 0.994}}, "gap_eV": {"r²SCAN": 1.844, "HSE06": 2.663, "dielectric-dependent hybrid": 2.631, "that hybrid with spin–orbit coupling": 2.601}, "structure_before_relaxing_A": {"symbols": ["O", "O", "O", "O", "O", "O", "O", "O", "O", "O", "O", "O", "Ti", "Ti", "Ti", "Ti", "Sr", "Pb", "Sr", "Pb"], "cell": [[5.601, 0.0, 0.0], [0.0, 5.601, 0.0], [0.0, 0.0, 7.792031]], "positions": [[1.260225, 1.540275, -0.194811], [4.060725, 1.260225, 0.194811], [1.540275, 4.340775, -0.194811], [4.340775, 4.060725, 0.194811], [0.280036, 0.0, 1.948008], [2.520464, 2.8005, 1.948008], [1.260225, 1.540275, 4.090826], [4.060725, 1.260225, 3.701205], [1.540275, 4.340775, 4.090826], [4.340775, 4.060725, 3.701205], [-0.280036, 0.0, 5.844023], [3.080536, 2.8005, 5.844023], [0.0, 0.0, 0.0], [2.8005, 2.8005, 0.0], [0.0, 0.0, 3.896015], [2.8005, 2.8005, 3.896015], [2.8005, 0.0, 1.948008], [0.0, 2.8005, 1.948008], [2.8005, 0.0, 5.844023], [0.0, 2.8005, 5.844023]]}, "structure_after_relaxing_A": {"symbols": ["O", "O", "O", "O", "O", "O", "O", "O", "O", "O", "O", "O", "Ti", "Ti", "Ti", "Ti", "Sr", "Pb", "Sr", "Pb"], "cell": [[5.601, 0.0, 0.0], [0.0, 5.601, 0.0], [0.0, 0.0, 7.781501]], "positions": [[1.415335, 1.385248, 7.68169], [4.184633, 1.384196, 0.094103], [1.416367, 4.216804, 7.687398], [4.185665, 4.215752, 0.099811], [0.138216, 0.004027, 1.945375], [2.670181, 2.796496, 1.945375], [1.415335, 1.385248, 3.990561], [4.184633, 1.384196, 3.796647], [1.416367, 4.216804, 3.984854], [4.185665, 4.215752, 3.79094], [5.462784, -0.004027, 5.836126], [2.930819, 2.804504, 5.836126], [0.0, -0.0, 0.0], [2.8005, 2.8005, 0.0], [0.0, -0.0, 3.890751], [2.8005, 2.8005, 3.890751], [2.792752, 0.000651, 1.945375], [-0.021532, 2.801049, 1.945375], [2.808248, -0.000651, 5.836126], [0.021532, 2.799951, 5.836126]]}}], "superlattice": {"thicknesses_A": {"CaHf₀.₇₅Ge₀.₂₅O₃": 21.5, "Sr₀.₅Pb₀.₅TiO₃": 25.3}, "atoms_held": [1, 3, 6, 8, 11, 14, 17, 20, 23, 26, 29, 31, 34, 36, 39, 42, 45, 48, 51, 53, 56, 59, 63, 66, 70, 73, 76, 79, 82, 85, 89, 92, 95, 98, 102, 105, 108, 111, 115, 118], "structure_before_relaxing_A": {"symbols": ["O", "O", "O", "O", "O", "O", "O", "O", "O", "O", "O", "O", "O", "O", "O", "O", "O", "O", "O", "O", "O", "O", "O", "O", "O", "O", "O", "O", "O", "O", "O", "O", "O", "Hf", "Hf", "Hf", "Hf", "Hf", "Hf", "Hf", "Hf", "Ge", "Ge", "Ge", "Ca", "Ca", "Ca", "Ca", "Ca", "Ca", "Ca", "Ca", "Ca", "Ca", "Ca", "O", "O", "O", "O", "O", "O", "O", "O", "O", "O", "O", "O", "O", "O", "O", "O", "O", "O", "O", "O", "O", "O", "O", "O", "O", "O", "O", "O", "O", "O", "O", "O", "O", "O", "O", "O", "O", "O", "O", "Ti", "Ti", "Ti", "Ti", "Ti", "Ti", "Ti", "Ti", "Ti", "Ti", "Ti", "Ti", "Ti", "Sr", "Sr", "Sr", "Pb", "Pb", "Pb", "Sr", "Sr", "Sr", "Sr", "Pb", "Pb", "Pb"], "cell": [[5.601, 0.0, 0.0], [0.0, 5.601, 0.0], [0.027258, 0.209591, 46.801833]], "positions": [[1.110929, 1.927875, 46.400689], [1.093583, 1.794499, 7.421385], [1.103495, 1.870714, 15.243914], [3.890557, 1.163901, 8.201489], [3.900469, 1.240116, 16.024018], [1.747613, 4.722905, 46.422873], [1.730267, 4.589529, 7.443569], [1.740179, 4.665744, 15.266098], [4.527241, 3.958931, 8.223672], [4.537153, 4.035146, 16.046201], [0.545824, 0.210376, 1.964149], [0.555736, 0.286591, 9.786678], [0.565648, 0.362806, 17.609207], [2.308949, 2.96864, 2.060323], [2.318861, 3.044855, 9.882852], [2.328773, 3.12107, 17.705381], [1.272252, 1.685125, 4.276559], [1.282164, 1.76134, 12.099088], [1.292076, 1.837555, 19.921617], [3.950004, 1.296845, 3.559254], [3.959916, 1.37306, 11.381783], [3.969828, 1.449275, 19.204312], [1.660909, 4.38037, 4.263275], [1.670821, 4.456585, 12.085804], [1.680733, 4.5328, 19.908333], [4.33866, 3.99209, 3.54597], [4.348572, 4.068305, 11.368499], [4.358484, 4.14452, 19.191028], [5.065089, 5.466839, 5.85838], [5.075001, 5.543054, 13.680909], [3.301964, 2.708575, 5.762206], [3.311876, 2.78479, 13.584735], [3.321788, 2.861005, 21.407264], [-0.0, 0.0, 0.0], [0.009912, 0.076215, 7.822529], [0.019824, 0.15243, 15.645058], [2.810412, 2.876715, 7.822529], [2.820324, 2.95293, 15.645058], [0.004956, 0.038107, 3.911264], [0.014868, 0.114322, 11.733793], [0.02478, 0.190537, 19.556322], [2.805456, 2.838607, 3.911264], [2.815368, 2.914822, 11.733793], [2.82528, 2.991037, 19.556322], [2.839653, 5.366368, 2.03134], [2.849565, 5.442583, 9.853869], [2.859477, 5.518798, 17.676398], [5.556135, 2.603502, 2.024782], [5.566047, 2.679717, 9.847311], [5.575959, 2.755932, 17.66984], [2.771259, 0.310847, 5.791189], [2.781171, 0.387062, 13.613718], [0.054777, 3.073713, 5.797747], [0.064689, 3.149928, 13.620276], [0.074601, 3.226143, 21.442805], [1.442593, 1.594839, 23.357519], [1.442593, 1.594839, 31.13902], [1.442593, 1.594839, 38.920521], [4.211891, 1.593787, 23.551433], [4.211891, 1.593787, 31.332934], [4.211891, 1.593787, 39.114435], [4.184633, 1.384196, 0.094103], [1.443625, 4.426395, 23.363227], [1.443625, 4.426395, 31.144728], [1.443625, 4.426395, 38.926229], [4.212923, 4.425343, 23.557141], [4.212923, 4.425343, 31.338642], [4.212923, 4.425343, 39.120143], [4.185665, 4.215752, 0.099811], [0.165474, 0.213618, 25.402705], [0.165474, 0.213618, 33.184206], [0.165474, 0.213618, 40.965707], [2.697439, 3.006087, 25.402705], [2.697439, 3.006087, 33.184206], [2.697439, 3.006087, 40.965707], [1.442593, 1.594839, 27.447891], [1.442593, 1.594839, 35.229392], [1.442593, 1.594839, 43.010893], [4.211891, 1.593787, 27.253977], [4.211891, 1.593787, 35.035478], [4.211891, 1.593787, 42.816979], [1.443625, 4.426395, 27.442184], [1.443625, 4.426395, 35.223685], [1.443625, 4.426395, 43.005186], [4.212923, 4.425343, 27.24827], [4.212923, 4.425343, 35.029771], [4.212923, 4.425343, 42.811272], [5.490042, 0.205564, 21.511955], [5.490042, 0.205564, 29.293456], [5.490042, 0.205564, 37.074957], [5.490042, 0.205564, 44.856458], [2.958077, 3.014095, 29.293456], [2.958077, 3.014095, 37.074957], [2.958077, 3.014095, 44.856458], [0.027258, 0.209591, 23.45733], [0.027258, 0.209591, 31.238831], [0.027258, 0.209591, 39.020332], [2.827758, 3.010091, 23.45733], [2.827758, 3.010091, 31.238831], [2.827758, 3.010091, 39.020332], [2.8005, 2.8005, -0.0], [0.027258, 0.209591, 27.348081], [0.027258, 0.209591, 35.129582], [0.027258, 0.209591, 42.911083], [2.827758, 3.010091, 27.348081], [2.827758, 3.010091, 35.129582], [2.827758, 3.010091, 42.911083], [2.82001, 0.210242, 25.402705], [2.82001, 0.210242, 33.184206], [2.82001, 0.210242, 40.965707], [5.606726, 3.01064, 25.402705], [5.606726, 3.01064, 33.184206], [5.606726, 3.01064, 40.965707], [2.835506, 0.20894, 21.511955], [2.835506, 0.20894, 29.293456], [2.835506, 0.20894, 37.074957], [2.835506, 0.20894, 44.856458], [0.04879, 3.009542, 29.293456], [0.04879, 3.009542, 37.074957], [0.04879, 3.009542, 44.856458]]}, "structure_after_relaxing_A": {"symbols": ["O", "O", "O", "O", "O", "O", "O", "O", "O", "O", "O", "O", "O", "O", "O", "O", "O", "O", "O", "O", "O", "O", "O", "O", "O", "O", "O", "O", "O", "O", "O", "O", "O", "Hf", "Hf", "Hf", "Hf", "Hf", "Hf", "Hf", "Hf", "Ge", "Ge", "Ge", "Ca", "Ca", "Ca", "Ca", "Ca", "Ca", "Ca", "Ca", "Ca", "Ca", "Ca", "O", "O", "O", "O", "O", "O", "O", "O", "O", "O", "O", "O", "O", "O", "O", "O", "O", "O", "O", "O", "O", "O", "O", "O", "O", "O", "O", "O", "O", "O", "O", "O", "O", "O", "O", "O", "O", "O", "O", "Ti", "Ti", "Ti", "Ti", "Ti", "Ti", "Ti", "Ti", "Ti", "Ti", "Ti", "Ti", "Ti", "Sr", "Sr", "Sr", "Pb", "Pb", "Pb", "Sr", "Sr", "Sr", "Sr", "Pb", "Pb", "Pb"], "cell": [[5.601, 0.0, 0.0], [0.0, 5.601, 0.0], [0.027258, 0.209591, 46.801833]], "positions": [[1.24737, 1.891968, 46.658107], [1.093583, 1.794499, 7.421385], [1.106642, 1.865321, 15.230327], [3.890557, 1.163901, 8.201489], [3.885724, 1.231305, 16.019254], [1.723739, 4.620113, 46.686327], [1.730267, 4.589529, 7.443569], [1.737245, 4.669335, 15.285516], [4.527241, 3.958931, 8.223672], [4.53763, 4.035573, 16.068263], [0.503796, 0.199275, 1.989283], [0.555736, 0.286591, 9.786678], [0.538984, 0.39585, 17.623646], [2.345319, 2.9125, 2.063919], [2.318861, 3.044855, 9.882852], [2.332215, 3.094994, 17.698292], [1.276334, 1.666618, 4.286543], [1.282164, 1.76134, 12.099088], [1.243033, 1.868538, 19.931234], [3.943443, 1.272001, 3.572793], [3.959916, 1.37306, 11.381783], [3.941448, 1.473925, 19.277873], [1.666616, 4.359588, 4.248551], [1.670821, 4.456585, 12.085804], [1.608222, 4.501405, 19.822444], [4.344981, 3.965358, 3.5456], [4.348572, 4.068305, 11.368499], [4.289981, 4.193234, 19.25339], [5.05724, 5.448235, 5.866238], [5.075001, 5.543054, 13.680909], [3.307494, 2.699315, 5.768203], [3.311876, 2.78479, 13.584735], [3.201953, 2.984384, 21.447804], [0.011819, -0.074344, 0.051774], [0.009912, 0.076215, 7.822529], [0.012693, 0.161969, 15.650141], [2.810412, 2.876715, 7.822529], [2.818818, 2.951888, 15.647055], [-0.003337, 0.027152, 3.927507], [0.014868, 0.114322, 11.733793], [0.012482, 0.194642, 19.568326], [2.818655, 2.818448, 3.927215], [2.815368, 2.914822, 11.733793], [2.766616, 2.989646, 19.559573], [2.822738, 5.339709, 1.994238], [2.849565, 5.442583, 9.853869], [2.838089, 5.525294, 17.677364], [5.538897, 2.589317, 1.973687], [5.566047, 2.679717, 9.847311], [5.568103, 2.792307, 17.735843], [2.769204, 0.300932, 5.789323], [2.781171, 0.387062, 13.613718], [0.058451, 3.064319, 5.795622], [0.064689, 3.149928, 13.620276], [0.051214, 3.204652, 21.601615], [1.319055, 1.651749, 23.207736], [1.442593, 1.594839, 31.13902], [1.406186, 1.681663, 38.919337], [4.131848, 1.48639, 23.56135], [4.211891, 1.593787, 31.332934], [4.174428, 1.618005, 39.127034], [3.947882, 1.240295, 0.359376], [1.504352, 4.414051, 23.251874], [1.443625, 4.426395, 31.144728], [1.460711, 4.512645, 38.917535], [4.267949, 4.301273, 23.611011], [4.212923, 4.425343, 31.338642], [4.228708, 4.463287, 39.110853], [4.354674, 3.978351, 0.405671], [0.219315, 0.110557, 25.38361], [0.165474, 0.213618, 33.184206], [0.18434, 0.325549, 40.965157], [2.647861, 2.957838, 25.373733], [2.697439, 3.006087, 33.184206], [2.662401, 3.072917, 40.962409], [1.465042, 1.514285, 27.450026], [1.442593, 1.594839, 35.229392], [1.432662, 1.68464, 43.036344], [4.223441, 1.544189, 27.246476], [4.211891, 1.593787, 35.035478], [4.195104, 1.666344, 42.754925], [1.427021, 4.349942, 27.444094], [1.443625, 4.426395, 35.223685], [1.442204, 4.516233, 43.033106], [4.188864, 4.3856, 27.203857], [4.212923, 4.425343, 35.029771], [4.191478, 4.50793, 42.805695], [5.32779, 0.043177, 21.579488], [5.483533, 0.121268, 29.283635], [5.490042, 0.205564, 37.074957], [5.397568, 0.357375, 44.81821], [2.967881, 3.003944, 29.288667], [2.958077, 3.014095, 37.074957], [3.044833, 2.997975, 44.88669], [-0.005549, 0.367314, 23.4456], [0.027258, 0.209591, 31.238831], [0.030567, 0.099937, 39.002487], [2.850936, 3.124578, 23.386679], [2.827758, 3.010091, 31.238831], [2.836563, 2.931941, 39.04438], [2.753741, 2.749929, 0.154662], [0.034543, 0.344718, 27.343867], [0.027258, 0.209591, 35.129582], [0.020501, 0.092964, 42.881915], [2.824392, 3.098093, 27.313671], [2.827758, 3.010091, 35.129582], [2.859078, 2.94757, 42.960636], [2.816609, 0.283528, 25.407873], [2.82001, 0.210242, 33.184206], [2.821679, 0.138749, 40.954233], [5.636983, 3.220753, 25.405222], [5.606726, 3.01064, 33.184206], [5.665624, 2.81454, 40.94353], [2.802204, 0.334057, 21.534285], [2.838646, 0.254876, 29.299434], [2.835506, 0.20894, 37.074957], [2.832634, 0.21916, 44.806899], [0.035302, 3.14349, 29.301453], [0.04879, 3.009542, 37.074957], [0.05445, 2.882233, 44.795732]]}}, "run_times": ["r²SCAN relaxation of a strained layer in the DFT code, 4 runs (20 atoms): 33 to 147 s each on 16 vCPUs (AMD EPYC, Intel Xeon).", "r²SCAN bands and permittivity of a strained layer in the DFT code, 2 runs (20 atoms): 109 to 210 s each on 16 vCPUs (AMD EPYC, Intel Xeon).", "r²SCAN, HSE06, dielectric-dependent hybrid and spin–orbit levels of a strained layer in the DFT code, 2 runs (20 atoms): 218 to 241 s each on 16 vCPUs (AMD EPYC, Intel Xeon).", "r²SCAN relaxation of the superlattice (120 atoms): 784 s on 16 vCPUs (Intel Xeon)."]}